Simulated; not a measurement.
{"formula": "Na2MgScF7", "space_group": "Imma", "property": "refractive index and optical absorption", "method": {"name": "r²SCAN by independent particles, moved to HSE06's gap, without excitons, local fields, phonons or spin–orbit coupling", "program": "dft", "known_error": "In our tests on 54 crystals with direct gaps over 1.2 eV, it missed the refractive index measured below the gap by 3% on average, while Abbe numbers were about a quarter too high, and absorption near the edge was often only half the measured."}, "notes": ["The onsets rest on HSE06's gap, which is too narrow in such halides, and leave out excitons, which lower a real edge and so take back part of that error. In our tests on five, that gap lay from 1.5 eV under the measured edge of absorption to 0.3 above it.", "The remaining notes are on the crystal's structure and ground state.", "The gap of a halide in r²SCAN is typically 25 to 35% too narrow, by our tests."], "values": {"refractive_index_at_long_wavelengths": 1.39, "electronic_permittivity": 1.94, "refractive_index_at_589_nm": 1.4, "refractive_index_at_589_nm_by_polarisation": {"along a": 1.4, "along b": 1.4, "along c": 1.39}, "birefringence_at_long_wavelengths": 0.013, "birefringence_at_589_nm": 0.013, "abbe_number": 90, "onset_of_direct_absorption_at_1_per_μm_eV": 8.85, "onset_above_band_gap_eV": 0.18, "onset_of_direct_absorption_at_10_per_μm_eV": 9.53, "direct_absorption_at_589_nm_per_μm": 0, "efficiency_of_an_ideal_solar_cell_0.5_μm_thick_by_direct_absorption_percent": 0.0}, "structure": {"cell": {"a": 7.294, "b": 10.395, "c": 7.505}, "sites": [["Na", "4a", 0, 0, 0], ["Na", "4c", 0.25, 0.25, 0.25], ["Mg", "4d", 0.25, 0.25, 0.75], ["Sc", "4b", 0, 0, 0.5], ["F", "4e", 0, 0.25, 0.8245], ["F", "8h", 0, 0.0963, 0.2638], ["F", "16j", 0.2079, 0.1182, 0.5645]], "relaxed_in": "r²SCAN", "starting_structure": "a calculated one from the Materials Project"}, "ground_state": {"method": "r²SCAN", "program": "dft", "energy_above_hull_meV_per_atom": 10, "magnetic_order": "none"}, "notes_on_the_results": {"notes": ["Every transition is moved up by 1.58 eV, which makes the least direct gap 8.79 eV, as in HSE06. The band gap in HSE06 is 8.67 eV, and without phonons nothing is absorbed between the two.", "The transition across r²SCAN's least direct gap, at Γ, is weak: its Kane energy 2|p|²/m is 0.31 eV, as a mean over polarisations (0.00 along a, 0.94 along b and 0.00 along c). That is summed over the 2 transitions within about 0.03 eV of the lowest. The first transition at that point whose mean Kane energy is 1 eV or more lies 0.78 eV higher.", "Some polarisation reaches 1 per μm at 8.81 eV, and at 8.92 eV all of them do, a spread of 0.12 eV. By axis, it is first reached at 8.92 eV along a, 8.81 eV along b and 8.85 eV along c.", "Up to 16 eV, the mean ε₂, smoothed by 0.1 eV, has peaks of 1.8 at 10.0 eV, 1.6 at 11.4 eV, 2.1 at 12.2 eV and 1.8 at 12.9 eV."]}, "run_times": {"this_property": ["HSE06 single point with band energies (22 atoms, 3×3×3 k-mesh, bands at 5 k-points): 17 s on 16 vCPUs (AMD EPYC).", "r²SCAN single point with independent-particle optics (22 atoms, 4×4×4 k-mesh, 170 bands, k·p interpolation between the k-points): 77 s on 4 vCPUs (AMD EPYC).", "r²SCAN single point with independent-particle optics (22 atoms, 4×4×4 k-mesh, 1 k-point for the optics, 58 empty bands): 17 s on 4 vCPUs (AMD EPYC).", "Together these used 11 vCPU-minutes."]}}